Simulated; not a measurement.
{"series": "On α-cristobalite SiO₂(101) with 4.9 F per nm², HL hands one L to one Si atom, and leaves with one of the surface's halogen atoms", "what_changes": "the ligand L", "about": "These values are gathered from the members' own records, and the series may have further members that aren't given here. A pair of members is compared in the methods that have both. The methods disagree on it if two put it in opposite orders, each by more than any stated margin, and it's otherwise too close to tell if one is within that margin. Signs are counted likewise. A percentage is null where the mean size is within the margin. Agreement between methods doesn't show that they're right.", "quantities": [{"quantity": "the barrier from the lowest earlier minimum on the surface to the saddle, in eV", "methods_and_checks": [{"for": ["Br", "CF₃COO", "CH₃COO", "Cl", "HCOO", "I", "OCH₃", "acac"], "about": "A model of a step in thermal atomic layer etching. Materials and reagents are varied systematically, so this pair needn't be a known or workable etch. A star marks what is bound to the surface. Each gas is the one written molecule, though some would condense or form dimers, as those of Al and Ga do strongly. Plane-wave PAW DFT on slabs in the DFT code, with no zero-point terms. A learned potential proposed the structures, r²SCAN+rVV10 converged them, and any other method is a single point on those. This sort missed our check against the temperatures at which chlorosilanes begin to exchange Cl for F on fluoride powders, which tests only an order. Over 14 cases, the path's highest point over the free reagent in r²SCAN+rVV10 put 16 of 22 like pairs (73%) in the measured order, where the mark was 75% and chance gives 50%. No other reagent or sort of surface was tested. Si(CH₃)₄, which doesn't react, lay above SiCl₄ on 5 of the 5 fluorides that have both values, where the mark was 5 of 6. No single step's measured barrier was found. RPBE has no dispersion term, so can put a state that dispersion binds, as it does a large adsorbed molecule, far too high. The methods' agreement is therefore also counted without it. A value “on a cluster” is a hybrid's on the slab, corrected to the named method on a cluster that is cut from it, and so isn't independent of that hybrid's. A search with twice the effort and another seed led DFT to a highest saddle or a product over 0.1 eV lower in 8 of 28 repeated cases (by up to 1.19 eV), and to another sort of outcome in 3. On bare oxides alone, it found a lower one in 4 of 7. "}, {"for": ["hfac", "tfac"], "about": "A model of a step in thermal atomic layer etching. Materials and reagents are varied systematically, so this pair needn't be a known or workable etch. A star marks what is bound to the surface. Each gas is the one written molecule, though some would condense or form dimers, as those of Al and Ga do strongly. Plane-wave PAW DFT on slabs in the DFT code, with no zero-point terms. A learned potential proposed the structures, r²SCAN+rVV10 converged them, and any other method is a single point on those. This sort missed our check against the temperatures at which chlorosilanes begin to exchange Cl for F on fluoride powders, which tests only an order. Over 14 cases, the path's highest point over the free reagent in r²SCAN+rVV10 put 16 of 22 like pairs (73%) in the measured order, where the mark was 75% and chance gives 50%. No other reagent or sort of surface was tested. Si(CH₃)₄, which doesn't react, lay above SiCl₄ on 5 of the 5 fluorides that have both values, where the mark was 5 of 6. No single step's measured barrier was found. RPBE has no dispersion term, so can put a state that dispersion binds, as it does a large adsorbed molecule, far too high. The methods' agreement is therefore also counted without it. A search with twice the effort and another seed led DFT to a highest saddle or a product over 0.1 eV lower in 8 of 28 repeated cases (by up to 1.19 eV), and to another sort of outcome in 3. On bare oxides alone, it found a lower one in 4 of 7. "}], "members": [{"member": "Br", "note": "F* + HBr → Br* + HF. H goes to a terminal F of the same Si atom.", "r²SCAN+rVV10": 1.81, "CCSD(T) on a cluster": 2.12, "HSE06-D3(BJ)": 1.85, "rev-vdW-DF2": 1.71, "RPBE": 1.8, "ωB97M-V": 1.95}, {"member": "CF₃COO", "note": "F* + CF₃COOH → CF₃COO* + HF. H goes to a terminal F of the same Si atom.", "r²SCAN+rVV10": 1.19, "CCSD(T) on a cluster": 1.39, "HSE06-D3(BJ)": 1.23, "rev-vdW-DF2": 1.18, "RPBE": 1.31, "ωB97M-V": 1.28}, {"member": "CH₃COO", "note": "F* + CH₃COOH → CH₃COO* + HF. H goes to a terminal F of the same Si atom.", "r²SCAN+rVV10": 0.97, "CCSD(T) on a cluster": 1.14, "HSE06-D3(BJ)": 0.98, "rev-vdW-DF2": 0.93, "RPBE": 1.05, "ωB97M-V": 1.04}, {"member": "Cl", "note": "F* + HCl → Cl* + HF. H goes to a terminal F of the same Si atom.", "r²SCAN+rVV10": 1.77, "CCSD(T) on a cluster": 2.08, "HSE06-D3(BJ)": 1.83, "rev-vdW-DF2": 1.68, "RPBE": 1.82, "ωB97M-V": 1.9}, {"member": "HCOO", "note": "F* + HCOOH → HCOO* + HF. H goes to a terminal F of the same Si atom. In r²SCAN+rVV10 this path's own products lie 0.2 eV above the saddle.", "r²SCAN+rVV10": 0.84, "CCSD(T) on a cluster": 1.0, "HSE06-D3(BJ)": 0.87, "rev-vdW-DF2": 0.79, "RPBE": 0.96, "ωB97M-V": 0.9}, {"member": "I", "note": "F* + HI → I* + HF. H goes to a terminal F of the same Si atom.", "r²SCAN+rVV10": 1.94, "CCSD(T) on a cluster": 2.27, "HSE06-D3(BJ)": 1.97, "rev-vdW-DF2": 1.83, "RPBE": 1.91, "ωB97M-V": 2.1}, {"member": "OCH₃", "note": "F* + CH₃OH → OCH₃* + HF. H goes to a terminal F of the same Si atom.", "r²SCAN+rVV10": 1.16, "CCSD(T) on a cluster": 1.35, "HSE06-D3(BJ)": 1.21, "rev-vdW-DF2": 1.11, "RPBE": 1.34, "ωB97M-V": 1.24}, {"member": "acac", "note": "F* + Hacac → acac* + HF. acac is acetylacetonate. H goes to a terminal F of the same Si atom. In r²SCAN+rVV10 this path's own products lie 0.2 eV above the saddle. Its own record lists a doubt.", "r²SCAN+rVV10": 1.23, "CCSD(T) on a cluster": 1.38, "HSE06-D3(BJ)": 1.26, "rev-vdW-DF2": 1.21, "RPBE": 1.37, "ωB97M-V": 1.23}, {"member": "hfac", "note": "F* + Hhfac → hfac* + HF. hfac is hexafluoroacetylacetonate. H goes to a terminal F of the same Si atom. In r²SCAN+rVV10 this path's own products lie 0.1 eV above the saddle. Its own record lists a doubt.", "r²SCAN+rVV10": 1.27, "HSE06-D3(BJ)": 1.37, "rev-vdW-DF2": 1.32, "RPBE": 1.8, "ωB97M-V": 1.3}, {"member": "tfac", "note": "F* + Htfac → tfac* + HF. tfac is trifluoroacetylacetonate. H goes to a terminal F of the same Si atom. In r²SCAN+rVV10 this path's own products lie 0.3 eV above the saddle. Its own record lists a doubt.", "r²SCAN+rVV10": 1.28, "HSE06-D3(BJ)": 1.35, "rev-vdW-DF2": 1.32, "RPBE": 1.6, "ωB97M-V": 1.27}], "agreement": {"margin": 0.03, "all methods but CCSD(T) on a cluster and RPBE": {"on_each_member's_sign": {"agree": 10, "disagree": 0}, "on_each_pair's_order": {"agree": 37, "disagree": 1, "too_close_to_tell": 7}}, "all methods": {"on_each_member's_sign": {"agree": 10, "disagree": 0}, "on_each_pair's_order": {"agree": 35, "disagree": 1, "too_close_to_tell": 9}}, "HSE06-D3(BJ) against r²SCAN+rVV10": {"on_each_member's_sign": {"agree": 10, "disagree": 0}, "on_each_pair's_order": {"agree": 41, "disagree": 0, "too_close_to_tell": 4}, "mean_difference": 0.046, "mean_absolute_difference_as_percent_of_the_mean_size": 3.4, "mean_absolute_difference_in_changes_between_members_as_percent_of_their_mean_size": 6.8}, "rev-vdW-DF2 against r²SCAN+rVV10": {"on_each_member's_sign": {"agree": 10, "disagree": 0}, "on_each_pair's_order": {"agree": 41, "disagree": 0, "too_close_to_tell": 4}, "mean_difference": -0.038, "mean_absolute_difference_as_percent_of_the_mean_size": 4.2, "mean_absolute_difference_in_changes_between_members_as_percent_of_their_mean_size": 15.3}, "ωB97M-V against r²SCAN+rVV10": {"on_each_member's_sign": {"agree": 10, "disagree": 0}, "on_each_pair's_order": {"agree": 38, "disagree": 1, "too_close_to_tell": 6}, "mean_difference": 0.075, "mean_absolute_difference_as_percent_of_the_mean_size": 5.7, "mean_absolute_difference_in_changes_between_members_as_percent_of_their_mean_size": 16.2}, "RPBE against r²SCAN+rVV10": {"on_each_member's_sign": {"agree": 10, "disagree": 0}, "on_each_pair's_order": {"agree": 39, "disagree": 0, "too_close_to_tell": 6}, "mean_difference": 0.15, "mean_absolute_difference_as_percent_of_the_mean_size": 11.7, "mean_absolute_difference_in_changes_between_members_as_percent_of_their_mean_size": 42.7}, "CCSD(T) on a cluster against r²SCAN+rVV10": {"on_each_member's_sign": {"agree": 8, "disagree": 0}, "on_each_pair's_order": {"agree": 25, "disagree": 0, "too_close_to_tell": 3}, "mean_difference": 0.228, "mean_absolute_difference_as_percent_of_the_mean_size": 16.7, "mean_absolute_difference_in_changes_between_members_as_percent_of_their_mean_size": 17.7}}}, {"quantity": "the largest rise on the whole way from the reactants to the products, any desorption included, in eV", "methods_and_checks": [{"for": ["Br", "CF₃COO", "CH₃COO", "Cl", "HCOO", "I", "OCH₃", "acac"], "about": "A model of a step in thermal atomic layer etching. Materials and reagents are varied systematically, so this pair needn't be a known or workable etch. A star marks what is bound to the surface. Each gas is the one written molecule, though some would condense or form dimers, as those of Al and Ga do strongly. Plane-wave PAW DFT on slabs in the DFT code, with no zero-point terms. A learned potential proposed the structures, r²SCAN+rVV10 converged them, and any other method is a single point on those. This sort missed our check against the temperatures at which chlorosilanes begin to exchange Cl for F on fluoride powders, which tests only an order. Over 14 cases, the path's highest point over the free reagent in r²SCAN+rVV10 put 16 of 22 like pairs (73%) in the measured order, where the mark was 75% and chance gives 50%. No other reagent or sort of surface was tested. Si(CH₃)₄, which doesn't react, lay above SiCl₄ on 5 of the 5 fluorides that have both values, where the mark was 5 of 6. No single step's measured barrier was found. RPBE has no dispersion term, so can put a state that dispersion binds, as it does a large adsorbed molecule, far too high. The methods' agreement is therefore also counted without it. A value “on a cluster” is a hybrid's on the slab, corrected to the named method on a cluster that is cut from it, and so isn't independent of that hybrid's. A search with twice the effort and another seed led DFT to a highest saddle or a product over 0.1 eV lower in 8 of 28 repeated cases (by up to 1.19 eV), and to another sort of outcome in 3. On bare oxides alone, it found a lower one in 4 of 7. "}, {"for": ["hfac", "tfac"], "about": "A model of a step in thermal atomic layer etching. Materials and reagents are varied systematically, so this pair needn't be a known or workable etch. A star marks what is bound to the surface. Each gas is the one written molecule, though some would condense or form dimers, as those of Al and Ga do strongly. Plane-wave PAW DFT on slabs in the DFT code, with no zero-point terms. A learned potential proposed the structures, r²SCAN+rVV10 converged them, and any other method is a single point on those. This sort missed our check against the temperatures at which chlorosilanes begin to exchange Cl for F on fluoride powders, which tests only an order. Over 14 cases, the path's highest point over the free reagent in r²SCAN+rVV10 put 16 of 22 like pairs (73%) in the measured order, where the mark was 75% and chance gives 50%. No other reagent or sort of surface was tested. Si(CH₃)₄, which doesn't react, lay above SiCl₄ on 5 of the 5 fluorides that have both values, where the mark was 5 of 6. No single step's measured barrier was found. RPBE has no dispersion term, so can put a state that dispersion binds, as it does a large adsorbed molecule, far too high. The methods' agreement is therefore also counted without it. A search with twice the effort and another seed led DFT to a highest saddle or a product over 0.1 eV lower in 8 of 28 repeated cases (by up to 1.19 eV), and to another sort of outcome in 3. On bare oxides alone, it found a lower one in 4 of 7. "}], "members": [{"member": "Br", "note": "F* + HBr → Br* + HF. H goes to a terminal F of the same Si atom.", "r²SCAN+rVV10": 1.81, "CCSD(T) on a cluster": 2.12, "HSE06-D3(BJ)": 1.85, "rev-vdW-DF2": 1.71, "RPBE": 1.9, "ωB97M-V": 1.95}, {"member": "CF₃COO", "note": "F* + CF₃COOH → CF₃COO* + HF. H goes to a terminal F of the same Si atom.", "r²SCAN+rVV10": 1.19, "CCSD(T) on a cluster": 1.39, "HSE06-D3(BJ)": 1.23, "rev-vdW-DF2": 1.18, "RPBE": 1.49, "ωB97M-V": 1.28}, {"member": "CH₃COO", "note": "F* + CH₃COOH → CH₃COO* + HF. H goes to a terminal F of the same Si atom.", "r²SCAN+rVV10": 1.04, "CCSD(T) on a cluster": 1.14, "HSE06-D3(BJ)": 0.98, "rev-vdW-DF2": 0.93, "RPBE": 1.15, "ωB97M-V": 1.04}, {"member": "Cl", "note": "F* + HCl → Cl* + HF. H goes to a terminal F of the same Si atom.", "r²SCAN+rVV10": 1.77, "CCSD(T) on a cluster": 2.08, "HSE06-D3(BJ)": 1.83, "rev-vdW-DF2": 1.68, "RPBE": 1.89, "ωB97M-V": 1.9}, {"member": "HCOO", "note": "F* + HCOOH → HCOO* + HF. H goes to a terminal F of the same Si atom. In r²SCAN+rVV10 this path's own products lie 0.2 eV above the saddle.", "r²SCAN+rVV10": 1.02, "CCSD(T) on a cluster": 1.0, "HSE06-D3(BJ)": 0.91, "rev-vdW-DF2": 0.9, "RPBE": 1.02, "ωB97M-V": 0.95}, {"member": "I", "note": "F* + HI → I* + HF. H goes to a terminal F of the same Si atom.", "r²SCAN+rVV10": 1.94, "CCSD(T) on a cluster": 2.27, "HSE06-D3(BJ)": 1.97, "rev-vdW-DF2": 1.83, "RPBE": 2.02, "ωB97M-V": 2.1}, {"member": "OCH₃", "note": "F* + CH₃OH → OCH₃* + HF. H goes to a terminal F of the same Si atom.", "r²SCAN+rVV10": 1.16, "CCSD(T) on a cluster": 1.35, "HSE06-D3(BJ)": 1.21, "rev-vdW-DF2": 1.11, "RPBE": 1.44, "ωB97M-V": 1.24}, {"member": "acac", "note": "F* + Hacac → acac* + HF. acac is acetylacetonate. H goes to a terminal F of the same Si atom. In r²SCAN+rVV10 this path's own products lie 0.2 eV above the saddle. Its path ends far above the lowest product."}, {"member": "hfac", "note": "F* + Hhfac → hfac* + HF. hfac is hexafluoroacetylacetonate. H goes to a terminal F of the same Si atom. In r²SCAN+rVV10 this path's own products lie 0.1 eV above the saddle. It runs up to products 0.2 eV above their lowest form. Its own record lists a doubt.", "r²SCAN+rVV10": 1.39, "HSE06-D3(BJ)": 1.37, "rev-vdW-DF2": 1.32, "RPBE": 2.12, "ωB97M-V": 1.3}, {"member": "tfac", "note": "F* + Htfac → tfac* + HF. tfac is trifluoroacetylacetonate. H goes to a terminal F of the same Si atom. In r²SCAN+rVV10 this path's own products lie 0.3 eV above the saddle. Its path ends far above the lowest product."}], "agreement": {"margin": 0.03, "all methods but CCSD(T) on a cluster and RPBE": {"on_each_member's_sign": {"agree": 8, "disagree": 0}, "on_each_pair's_order": {"agree": 24, "disagree": 0, "too_close_to_tell": 4}}, "all methods": {"on_each_member's_sign": {"agree": 8, "disagree": 0}, "on_each_pair's_order": {"agree": 21, "disagree": 3, "too_close_to_tell": 4}}, "HSE06-D3(BJ) against r²SCAN+rVV10": {"on_each_member's_sign": {"agree": 8, "disagree": 0}, "on_each_pair's_order": {"agree": 25, "disagree": 0, "too_close_to_tell": 3}, "mean_difference": 0.00375, "mean_absolute_difference_as_percent_of_the_mean_size": 3.6, "mean_absolute_difference_in_changes_between_members_as_percent_of_their_mean_size": 15.7}, "rev-vdW-DF2 against r²SCAN+rVV10": {"on_each_member's_sign": {"agree": 8, "disagree": 0}, "on_each_pair's_order": {"agree": 25, "disagree": 0, "too_close_to_tell": 3}, "mean_difference": -0.0825, "mean_absolute_difference_as_percent_of_the_mean_size": 5.8, "mean_absolute_difference_in_changes_between_members_as_percent_of_their_mean_size": 9.7}, "ωB97M-V against r²SCAN+rVV10": {"on_each_member's_sign": {"agree": 8, "disagree": 0}, "on_each_pair's_order": {"agree": 25, "disagree": 0, "too_close_to_tell": 3}, "mean_difference": 0.055, "mean_absolute_difference_as_percent_of_the_mean_size": 6.7, "mean_absolute_difference_in_changes_between_members_as_percent_of_their_mean_size": 26.0}, "RPBE against r²SCAN+rVV10": {"on_each_member's_sign": {"agree": 8, "disagree": 0}, "on_each_pair's_order": {"agree": 22, "disagree": 3, "too_close_to_tell": 3}, "mean_difference": 0.214, "mean_absolute_difference_as_percent_of_the_mean_size": 15.1, "mean_absolute_difference_in_changes_between_members_as_percent_of_their_mean_size": 55.1}, "CCSD(T) on a cluster against r²SCAN+rVV10": {"on_each_member's_sign": {"agree": 7, "disagree": 0}, "on_each_pair's_order": {"agree": 19, "disagree": 0, "too_close_to_tell": 2}, "mean_difference": 0.203, "mean_absolute_difference_as_percent_of_the_mean_size": 14.7, "mean_absolute_difference_in_changes_between_members_as_percent_of_their_mean_size": 32.4}}}, {"quantity": "the saddle's energy from the gas, in eV", "methods_and_checks": [{"for": ["Br", "CF₃COO", "CH₃COO", "Cl", "HCOO", "I", "OCH₃", "acac"], "about": "A model of a step in thermal atomic layer etching. Materials and reagents are varied systematically, so this pair needn't be a known or workable etch. A star marks what is bound to the surface. Each gas is the one written molecule, though some would condense or form dimers, as those of Al and Ga do strongly. Plane-wave PAW DFT on slabs in the DFT code, with no zero-point terms. A learned potential proposed the structures, r²SCAN+rVV10 converged them, and any other method is a single point on those. This sort missed our check against the temperatures at which chlorosilanes begin to exchange Cl for F on fluoride powders, which tests only an order. Over 14 cases, the path's highest point over the free reagent in r²SCAN+rVV10 put 16 of 22 like pairs (73%) in the measured order, where the mark was 75% and chance gives 50%. No other reagent or sort of surface was tested. Si(CH₃)₄, which doesn't react, lay above SiCl₄ on 5 of the 5 fluorides that have both values, where the mark was 5 of 6. No single step's measured barrier was found. RPBE has no dispersion term, so can put a state that dispersion binds, as it does a large adsorbed molecule, far too high. The methods' agreement is therefore also counted without it. A value “on a cluster” is a hybrid's on the slab, corrected to the named method on a cluster that is cut from it, and so isn't independent of that hybrid's. A search with twice the effort and another seed led DFT to a highest saddle or a product over 0.1 eV lower in 8 of 28 repeated cases (by up to 1.19 eV), and to another sort of outcome in 3. On bare oxides alone, it found a lower one in 4 of 7. "}, {"for": ["hfac", "tfac"], "about": "A model of a step in thermal atomic layer etching. Materials and reagents are varied systematically, so this pair needn't be a known or workable etch. A star marks what is bound to the surface. Each gas is the one written molecule, though some would condense or form dimers, as those of Al and Ga do strongly. Plane-wave PAW DFT on slabs in the DFT code, with no zero-point terms. A learned potential proposed the structures, r²SCAN+rVV10 converged them, and any other method is a single point on those. This sort missed our check against the temperatures at which chlorosilanes begin to exchange Cl for F on fluoride powders, which tests only an order. Over 14 cases, the path's highest point over the free reagent in r²SCAN+rVV10 put 16 of 22 like pairs (73%) in the measured order, where the mark was 75% and chance gives 50%. No other reagent or sort of surface was tested. Si(CH₃)₄, which doesn't react, lay above SiCl₄ on 5 of the 5 fluorides that have both values, where the mark was 5 of 6. No single step's measured barrier was found. RPBE has no dispersion term, so can put a state that dispersion binds, as it does a large adsorbed molecule, far too high. The methods' agreement is therefore also counted without it. A search with twice the effort and another seed led DFT to a highest saddle or a product over 0.1 eV lower in 8 of 28 repeated cases (by up to 1.19 eV), and to another sort of outcome in 3. On bare oxides alone, it found a lower one in 4 of 7. "}], "members": [{"member": "Br", "note": "F* + HBr → Br* + HF. H goes to a terminal F of the same Si atom.", "r²SCAN+rVV10": 1.58, "CCSD(T) on a cluster": 1.9, "HSE06-D3(BJ)": 1.6, "rev-vdW-DF2": 1.53, "RPBE": 1.9, "ωB97M-V": 1.72}, {"member": "CF₃COO", "note": "F* + CF₃COOH → CF₃COO* + HF. H goes to a terminal F of the same Si atom.", "r²SCAN+rVV10": 0.66, "CCSD(T) on a cluster": 0.89, "HSE06-D3(BJ)": 0.8, "rev-vdW-DF2": 0.78, "RPBE": 1.49, "ωB97M-V": 0.77}, {"member": "CH₃COO", "note": "F* + CH₃COOH → CH₃COO* + HF. H goes to a terminal F of the same Si atom.", "r²SCAN+rVV10": 0.43, "CCSD(T) on a cluster": 0.62, "HSE06-D3(BJ)": 0.5, "rev-vdW-DF2": 0.51, "RPBE": 1.15, "ωB97M-V": 0.5}, {"member": "Cl", "note": "F* + HCl → Cl* + HF. H goes to a terminal F of the same Si atom.", "r²SCAN+rVV10": 1.56, "CCSD(T) on a cluster": 1.89, "HSE06-D3(BJ)": 1.62, "rev-vdW-DF2": 1.52, "RPBE": 1.89, "ωB97M-V": 1.7}, {"member": "HCOO", "note": "F* + HCOOH → HCOO* + HF. H goes to a terminal F of the same Si atom. In r²SCAN+rVV10 this path's own products lie 0.2 eV above the saddle.", "r²SCAN+rVV10": 0.39, "CCSD(T) on a cluster": 0.58, "HSE06-D3(BJ)": 0.47, "rev-vdW-DF2": 0.44, "RPBE": 1.02, "ωB97M-V": 0.46}, {"member": "I", "note": "F* + HI → I* + HF. H goes to a terminal F of the same Si atom.", "r²SCAN+rVV10": 1.7, "CCSD(T) on a cluster": 2.03, "HSE06-D3(BJ)": 1.67, "rev-vdW-DF2": 1.64, "RPBE": 2.02, "ωB97M-V": 1.84}, {"member": "OCH₃", "note": "F* + CH₃OH → OCH₃* + HF. H goes to a terminal F of the same Si atom.", "r²SCAN+rVV10": 0.73, "CCSD(T) on a cluster": 0.92, "HSE06-D3(BJ)": 0.85, "rev-vdW-DF2": 0.77, "RPBE": 1.44, "ωB97M-V": 0.81}, {"member": "acac", "note": "F* + Hacac → acac* + HF. acac is acetylacetonate. H goes to a terminal F of the same Si atom. In r²SCAN+rVV10 this path's own products lie 0.2 eV above the saddle. Its own record lists a doubt.", "r²SCAN+rVV10": 0.67, "CCSD(T) on a cluster": 0.81, "HSE06-D3(BJ)": 0.74, "rev-vdW-DF2": 0.76, "RPBE": 1.58, "ωB97M-V": 0.67}, {"member": "hfac", "note": "F* + Hhfac → hfac* + HF. hfac is hexafluoroacetylacetonate. H goes to a terminal F of the same Si atom. In r²SCAN+rVV10 this path's own products lie 0.1 eV above the saddle. Its own record lists a doubt.", "r²SCAN+rVV10": 0.72, "HSE06-D3(BJ)": 0.94, "rev-vdW-DF2": 0.93, "RPBE": 2.12, "ωB97M-V": 0.78}, {"member": "tfac", "note": "F* + Htfac → tfac* + HF. tfac is trifluoroacetylacetonate. H goes to a terminal F of the same Si atom. In r²SCAN+rVV10 this path's own products lie 0.3 eV above the saddle. Its own record lists a doubt.", "r²SCAN+rVV10": 0.68, "HSE06-D3(BJ)": 0.84, "rev-vdW-DF2": 0.87, "RPBE": 1.87, "ωB97M-V": 0.67}], "agreement": {"margin": 0.03, "all methods but CCSD(T) on a cluster and RPBE": {"on_each_member's_sign": {"agree": 10, "disagree": 0}, "on_each_pair's_order": {"agree": 35, "disagree": 2, "too_close_to_tell": 8}}, "all methods": {"on_each_member's_sign": {"agree": 10, "disagree": 0}, "on_each_pair's_order": {"agree": 30, "disagree": 8, "too_close_to_tell": 7}}, "HSE06-D3(BJ) against r²SCAN+rVV10": {"on_each_member's_sign": {"agree": 10, "disagree": 0}, "on_each_pair's_order": {"agree": 38, "disagree": 0, "too_close_to_tell": 7}, "mean_difference": 0.091, "mean_absolute_difference_as_percent_of_the_mean_size": 10.6, "mean_absolute_difference_in_changes_between_members_as_percent_of_their_mean_size": 15.4}, "rev-vdW-DF2 against r²SCAN+rVV10": {"on_each_member's_sign": {"agree": 10, "disagree": 0}, "on_each_pair's_order": {"agree": 37, "disagree": 1, "too_close_to_tell": 7}, "mean_difference": 0.063, "mean_absolute_difference_as_percent_of_the_mean_size": 10.2, "mean_absolute_difference_in_changes_between_members_as_percent_of_their_mean_size": 20.7}, "ωB97M-V against r²SCAN+rVV10": {"on_each_member's_sign": {"agree": 10, "disagree": 0}, "on_each_pair's_order": {"agree": 39, "disagree": 0, "too_close_to_tell": 6}, "mean_difference": 0.08, "mean_absolute_difference_as_percent_of_the_mean_size": 9.0, "mean_absolute_difference_in_changes_between_members_as_percent_of_their_mean_size": 11.6}, "RPBE against r²SCAN+rVV10": {"on_each_member's_sign": {"agree": 10, "disagree": 0}, "on_each_pair's_order": {"agree": 32, "disagree": 6, "too_close_to_tell": 7}, "mean_difference": 0.736, "mean_absolute_difference_as_percent_of_the_mean_size": 80.7, "mean_absolute_difference_in_changes_between_members_as_percent_of_their_mean_size": 78.7}, "CCSD(T) on a cluster against r²SCAN+rVV10": {"on_each_member's_sign": {"agree": 8, "disagree": 0}, "on_each_pair's_order": {"agree": 25, "disagree": 0, "too_close_to_tell": 3}, "mean_difference": 0.24, "mean_absolute_difference_as_percent_of_the_mean_size": 24.9, "mean_absolute_difference_in_changes_between_members_as_percent_of_their_mean_size": 13.9}}}, {"quantity": "the adsorption energy, in eV", "methods_and_checks": [{"for": ["Br", "CF₃COO", "CH₃COO", "Cl", "HCOO", "I", "OCH₃", "acac"], "about": "A model of a step in thermal atomic layer etching. Materials and reagents are varied systematically, so this pair needn't be a known or workable etch. A star marks what is bound to the surface. Each gas is the one written molecule, though some would condense or form dimers, as those of Al and Ga do strongly. Plane-wave PAW DFT on slabs in the DFT code, with no zero-point terms. A learned potential proposed the structures, r²SCAN+rVV10 converged them, and any other method is a single point on those. This sort missed our check against the temperatures at which chlorosilanes begin to exchange Cl for F on fluoride powders, which tests only an order. Over 14 cases, the path's highest point over the free reagent in r²SCAN+rVV10 put 16 of 22 like pairs (73%) in the measured order, where the mark was 75% and chance gives 50%. No other reagent or sort of surface was tested. Si(CH₃)₄, which doesn't react, lay above SiCl₄ on 5 of the 5 fluorides that have both values, where the mark was 5 of 6. No single step's measured barrier was found. RPBE has no dispersion term, so can put a state that dispersion binds, as it does a large adsorbed molecule, far too high. The methods' agreement is therefore also counted without it. A value “on a cluster” is a hybrid's on the slab, corrected to the named method on a cluster that is cut from it, and so isn't independent of that hybrid's. A search with twice the effort and another seed led DFT to a highest saddle or a product over 0.1 eV lower in 8 of 28 repeated cases (by up to 1.19 eV), and to another sort of outcome in 3. On bare oxides alone, it found a lower one in 4 of 7. "}, {"for": ["hfac", "tfac"], "about": "A model of a step in thermal atomic layer etching. Materials and reagents are varied systematically, so this pair needn't be a known or workable etch. A star marks what is bound to the surface. Each gas is the one written molecule, though some would condense or form dimers, as those of Al and Ga do strongly. Plane-wave PAW DFT on slabs in the DFT code, with no zero-point terms. A learned potential proposed the structures, r²SCAN+rVV10 converged them, and any other method is a single point on those. This sort missed our check against the temperatures at which chlorosilanes begin to exchange Cl for F on fluoride powders, which tests only an order. Over 14 cases, the path's highest point over the free reagent in r²SCAN+rVV10 put 16 of 22 like pairs (73%) in the measured order, where the mark was 75% and chance gives 50%. No other reagent or sort of surface was tested. Si(CH₃)₄, which doesn't react, lay above SiCl₄ on 5 of the 5 fluorides that have both values, where the mark was 5 of 6. No single step's measured barrier was found. RPBE has no dispersion term, so can put a state that dispersion binds, as it does a large adsorbed molecule, far too high. The methods' agreement is therefore also counted without it. A search with twice the effort and another seed led DFT to a highest saddle or a product over 0.1 eV lower in 8 of 28 repeated cases (by up to 1.19 eV), and to another sort of outcome in 3. On bare oxides alone, it found a lower one in 4 of 7. "}], "members": [{"member": "Br", "note": "F* + HBr → Br* + HF.", "r²SCAN+rVV10": -0.23, "CCSD(T) on a cluster": -0.22, "HSE06-D3(BJ)": -0.25, "rev-vdW-DF2": -0.18, "RPBE": 0.1, "ωB97M-V": -0.23}, {"member": "CF₃COO", "note": "F* + CF₃COOH → CF₃COO* + HF.", "r²SCAN+rVV10": -0.53, "CCSD(T) on a cluster": -0.5, "HSE06-D3(BJ)": -0.43, "rev-vdW-DF2": -0.4, "RPBE": 0.18, "ωB97M-V": -0.51}, {"member": "CH₃COO", "note": "F* + CH₃COOH → CH₃COO* + HF.", "r²SCAN+rVV10": -0.54, "CCSD(T) on a cluster": -0.52, "HSE06-D3(BJ)": -0.48, "rev-vdW-DF2": -0.42, "RPBE": 0.1, "ωB97M-V": -0.53}, {"member": "Cl", "note": "F* + HCl → Cl* + HF.", "r²SCAN+rVV10": -0.21, "CCSD(T) on a cluster": -0.19, "HSE06-D3(BJ)": -0.21, "rev-vdW-DF2": -0.17, "RPBE": 0.07, "ωB97M-V": -0.2}, {"member": "HCOO", "note": "F* + HCOOH → HCOO* + HF.", "r²SCAN+rVV10": -0.45, "CCSD(T) on a cluster": -0.42, "HSE06-D3(BJ)": -0.4, "rev-vdW-DF2": -0.35, "RPBE": 0.05, "ωB97M-V": -0.44}, {"member": "I", "note": "F* + HI → I* + HF.", "r²SCAN+rVV10": -0.25, "CCSD(T) on a cluster": -0.24, "HSE06-D3(BJ)": -0.3, "rev-vdW-DF2": -0.2, "RPBE": 0.11, "ωB97M-V": -0.25}, {"member": "OCH₃", "note": "F* + CH₃OH → OCH₃* + HF.", "r²SCAN+rVV10": -0.44, "CCSD(T) on a cluster": -0.43, "HSE06-D3(BJ)": -0.36, "rev-vdW-DF2": -0.34, "RPBE": 0.11, "ωB97M-V": -0.43}, {"member": "acac", "note": "F* + Hacac → acac* + HF. acac is acetylacetonate. Its own record lists a doubt.", "r²SCAN+rVV10": -0.56, "CCSD(T) on a cluster": -0.56, "HSE06-D3(BJ)": -0.52, "rev-vdW-DF2": -0.45, "RPBE": 0.21, "ωB97M-V": -0.56}, {"member": "hfac", "note": "F* + Hhfac → hfac* + HF. hfac is hexafluoroacetylacetonate. Its own record lists a doubt.", "r²SCAN+rVV10": -0.54, "HSE06-D3(BJ)": -0.43, "rev-vdW-DF2": -0.39, "RPBE": 0.32, "ωB97M-V": -0.52}, {"member": "tfac", "note": "F* + Htfac → tfac* + HF. tfac is trifluoroacetylacetonate. Its own record lists a doubt.", "r²SCAN+rVV10": -0.59, "HSE06-D3(BJ)": -0.5, "rev-vdW-DF2": -0.45, "RPBE": 0.27, "ωB97M-V": -0.59}], "agreement": {"margin": 0.03, "all methods but CCSD(T) on a cluster and RPBE": {"on_each_member's_sign": {"agree": 10, "disagree": 0}, "on_each_pair's_order": {"agree": 31, "disagree": 0, "too_close_to_tell": 14}}, "all methods": {"on_each_member's_sign": {"agree": 0, "disagree": 10}, "on_each_pair's_order": {"agree": 3, "disagree": 26, "too_close_to_tell": 16}}, "HSE06-D3(BJ) against r²SCAN+rVV10": {"on_each_member's_sign": {"agree": 10, "disagree": 0}, "on_each_pair's_order": {"agree": 32, "disagree": 0, "too_close_to_tell": 13}, "mean_difference": 0.046, "mean_absolute_difference_as_percent_of_the_mean_size": 13.8, "mean_absolute_difference_in_changes_between_members_as_percent_of_their_mean_size": 37.8}, "rev-vdW-DF2 against r²SCAN+rVV10": {"on_each_member's_sign": {"agree": 10, "disagree": 0}, "on_each_pair's_order": {"agree": 33, "disagree": 0, "too_close_to_tell": 12}, "mean_difference": 0.099, "mean_absolute_difference_as_percent_of_the_mean_size": 22.8, "mean_absolute_difference_in_changes_between_members_as_percent_of_their_mean_size": 27.6}, "ωB97M-V against r²SCAN+rVV10": {"on_each_member's_sign": {"agree": 10, "disagree": 0}, "on_each_pair's_order": {"agree": 35, "disagree": 0, "too_close_to_tell": 10}, "mean_difference": 0.008, "mean_absolute_difference_as_percent_of_the_mean_size": 1.8, "mean_absolute_difference_in_changes_between_members_as_percent_of_their_mean_size": 5.3}, "RPBE against r²SCAN+rVV10": {"on_each_member's_sign": {"agree": 0, "disagree": 10}, "on_each_pair's_order": {"agree": 3, "disagree": 25, "too_close_to_tell": 17}, "mean_difference": 0.586, "mean_absolute_difference_as_percent_of_the_mean_size": 135.0, "mean_absolute_difference_in_changes_between_members_as_percent_of_their_mean_size": 154.8}, "CCSD(T) on a cluster against r²SCAN+rVV10": {"on_each_member's_sign": {"agree": 8, "disagree": 0}, "on_each_pair's_order": {"agree": 22, "disagree": 0, "too_close_to_tell": 6}, "mean_difference": 0.0163, "mean_absolute_difference_as_percent_of_the_mean_size": 4.0, "mean_absolute_difference_in_changes_between_members_as_percent_of_their_mean_size": 7.2}}}, {"quantity": "the reaction energy, in eV", "methods_and_checks": [{"for": ["Br", "CF₃COO", "CH₃COO", "Cl", "HCOO", "I", "OCH₃", "acac"], "about": "A model of a step in thermal atomic layer etching. Materials and reagents are varied systematically, so this pair needn't be a known or workable etch. A star marks what is bound to the surface. Each gas is the one written molecule, though some would condense or form dimers, as those of Al and Ga do strongly. Plane-wave PAW DFT on slabs in the DFT code, with no zero-point terms. A learned potential proposed the structures, r²SCAN+rVV10 converged them, and any other method is a single point on those. This sort missed our check against the temperatures at which chlorosilanes begin to exchange Cl for F on fluoride powders, which tests only an order. Over 14 cases, the path's highest point over the free reagent in r²SCAN+rVV10 put 16 of 22 like pairs (73%) in the measured order, where the mark was 75% and chance gives 50%. No other reagent or sort of surface was tested. Si(CH₃)₄, which doesn't react, lay above SiCl₄ on 5 of the 5 fluorides that have both values, where the mark was 5 of 6. No single step's measured barrier was found. RPBE has no dispersion term, so can put a state that dispersion binds, as it does a large adsorbed molecule, far too high. The methods' agreement is therefore also counted without it. A value “on a cluster” is a hybrid's on the slab, corrected to the named method on a cluster that is cut from it, and so isn't independent of that hybrid's. A search with twice the effort and another seed led DFT to a highest saddle or a product over 0.1 eV lower in 8 of 28 repeated cases (by up to 1.19 eV), and to another sort of outcome in 3. On bare oxides alone, it found a lower one in 4 of 7. "}, {"for": ["hfac", "tfac"], "about": "A model of a step in thermal atomic layer etching. Materials and reagents are varied systematically, so this pair needn't be a known or workable etch. A star marks what is bound to the surface. Each gas is the one written molecule, though some would condense or form dimers, as those of Al and Ga do strongly. Plane-wave PAW DFT on slabs in the DFT code, with no zero-point terms. A learned potential proposed the structures, r²SCAN+rVV10 converged them, and any other method is a single point on those. This sort missed our check against the temperatures at which chlorosilanes begin to exchange Cl for F on fluoride powders, which tests only an order. Over 14 cases, the path's highest point over the free reagent in r²SCAN+rVV10 put 16 of 22 like pairs (73%) in the measured order, where the mark was 75% and chance gives 50%. No other reagent or sort of surface was tested. Si(CH₃)₄, which doesn't react, lay above SiCl₄ on 5 of the 5 fluorides that have both values, where the mark was 5 of 6. No single step's measured barrier was found. RPBE has no dispersion term, so can put a state that dispersion binds, as it does a large adsorbed molecule, far too high. The methods' agreement is therefore also counted without it. A search with twice the effort and another seed led DFT to a highest saddle or a product over 0.1 eV lower in 8 of 28 repeated cases (by up to 1.19 eV), and to another sort of outcome in 3. On bare oxides alone, it found a lower one in 4 of 7. "}], "members": [{"member": "Br", "note": "F* + HBr → Br* + HF.", "r²SCAN+rVV10": 0.61, "CCSD(T) on a cluster": 0.61, "HSE06-D3(BJ)": 0.45, "rev-vdW-DF2": 0.55, "RPBE": 0.6, "ωB97M-V": 0.57}, {"member": "CF₃COO", "note": "F* + CF₃COOH → CF₃COO* + HF.", "r²SCAN+rVV10": 0.56, "CCSD(T) on a cluster": 0.51, "HSE06-D3(BJ)": 0.55, "rev-vdW-DF2": 0.6, "RPBE": 1.0, "ωB97M-V": 0.51}, {"member": "CH₃COO", "note": "F* + CH₃COOH → CH₃COO* + HF.", "r²SCAN+rVV10": 0.5, "CCSD(T) on a cluster": 0.44, "HSE06-D3(BJ)": 0.44, "rev-vdW-DF2": 0.49, "RPBE": 0.75, "ωB97M-V": 0.44}, {"member": "Cl", "note": "F* + HCl → Cl* + HF.", "r²SCAN+rVV10": 0.54, "CCSD(T) on a cluster": 0.55, "HSE06-D3(BJ)": 0.42, "rev-vdW-DF2": 0.48, "RPBE": 0.52, "ωB97M-V": 0.5}, {"member": "HCOO", "note": "F* + HCOOH → HCOO* + HF.", "r²SCAN+rVV10": 0.57, "CCSD(T) on a cluster": 0.5, "HSE06-D3(BJ)": 0.51, "rev-vdW-DF2": 0.55, "RPBE": 0.7, "ωB97M-V": 0.51}, {"member": "I", "note": "F* + HI → I* + HF.", "r²SCAN+rVV10": 0.75, "CCSD(T) on a cluster": 0.77, "HSE06-D3(BJ)": 0.54, "rev-vdW-DF2": 0.68, "RPBE": 0.77, "ωB97M-V": 0.71}, {"member": "OCH₃", "note": "F* + CH₃OH → OCH₃* + HF.", "r²SCAN+rVV10": 0.28, "CCSD(T) on a cluster": 0.23, "HSE06-D3(BJ)": 0.22, "rev-vdW-DF2": 0.23, "RPBE": 0.43, "ωB97M-V": 0.22}, {"member": "acac", "note": "F* + Hacac → acac* + HF. acac is acetylacetonate. The surface after is in the lowest form that was found with the ligand on that atom, and not the path's own. Its own record lists a doubt.", "r²SCAN+rVV10": 0.46, "rev-vdW-DF2": 0.48, "RPBE": 1.16, "HSE06-D3(BJ)": 0.4, "ωB97M-V": 0.33}, {"member": "hfac", "note": "F* + Hhfac → hfac* + HF. hfac is hexafluoroacetylacetonate. The surface after is in the lowest form that was found with the ligand on that atom, and not the path's own. Its own record lists a doubt.", "r²SCAN+rVV10": 0.64, "rev-vdW-DF2": 0.71, "RPBE": 1.35, "HSE06-D3(BJ)": 0.62, "ωB97M-V": 0.48}, {"member": "tfac", "note": "F* + Htfac → tfac* + HF. tfac is trifluoroacetylacetonate. The surface after is in the lowest form that was found with the ligand on that atom, and not the path's own. Its own record lists a doubt.", "r²SCAN+rVV10": 0.64, "rev-vdW-DF2": 0.67, "RPBE": 1.37, "HSE06-D3(BJ)": 0.61, "ωB97M-V": 0.52}], "agreement": {"margin": 0.03, "all methods but CCSD(T) on a cluster and RPBE": {"on_each_member's_sign": {"agree": 10, "disagree": 0}, "on_each_pair's_order": {"agree": 22, "disagree": 7, "too_close_to_tell": 16}}, "all methods": {"on_each_member's_sign": {"agree": 10, "disagree": 0}, "on_each_pair's_order": {"agree": 16, "disagree": 19, "too_close_to_tell": 10}}, "HSE06-D3(BJ) against r²SCAN+rVV10": {"on_each_member's_sign": {"agree": 10, "disagree": 0}, "on_each_pair's_order": {"agree": 29, "disagree": 4, "too_close_to_tell": 12}, "mean_difference": -0.079, "mean_absolute_difference_as_percent_of_the_mean_size": 14.2, "mean_absolute_difference_in_changes_between_members_as_percent_of_their_mean_size": 50.4}, "rev-vdW-DF2 against r²SCAN+rVV10": {"on_each_member's_sign": {"agree": 10, "disagree": 0}, "on_each_pair's_order": {"agree": 32, "disagree": 1, "too_close_to_tell": 12}, "mean_difference": -0.011, "mean_absolute_difference_as_percent_of_the_mean_size": 7.7, "mean_absolute_difference_in_changes_between_members_as_percent_of_their_mean_size": 41.0}, "ωB97M-V against r²SCAN+rVV10": {"on_each_member's_sign": {"agree": 10, "disagree": 0}, "on_each_pair's_order": {"agree": 33, "disagree": 0, "too_close_to_tell": 12}, "mean_difference": -0.076, "mean_absolute_difference_as_percent_of_the_mean_size": 13.7, "mean_absolute_difference_in_changes_between_members_as_percent_of_their_mean_size": 33.4}, "RPBE against r²SCAN+rVV10": {"on_each_member's_sign": {"agree": 10, "disagree": 0}, "on_each_pair's_order": {"agree": 24, "disagree": 14, "too_close_to_tell": 7}, "mean_difference": 0.31, "mean_absolute_difference_as_percent_of_the_mean_size": 56.9, "mean_absolute_difference_in_changes_between_members_as_percent_of_their_mean_size": 253.0}, "CCSD(T) on a cluster against r²SCAN+rVV10": {"on_each_member's_sign": {"agree": 7, "disagree": 0}, "on_each_pair's_order": {"agree": 18, "disagree": 0, "too_close_to_tell": 3}, "mean_difference": -0.0286, "mean_absolute_difference_as_percent_of_the_mean_size": 6.8, "mean_absolute_difference_in_changes_between_members_as_percent_of_their_mean_size": 27.7}}}]}